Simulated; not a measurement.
{"formula": "CaNi12B6", "space_group": "R-3m", "property": "relaxed structure and formation energy", "method": {"name": "r²SCAN", "program": "dft", "known_error": "On alloys and other crystals with few anions or none in our tests, it missed measured formation enthalpies by 0.05 eV per atom and volumes by 1.5% on average. Its competing phases and elements may have used one too. Put on one zero, their energies agreed within 0.13 meV per atom in nine of ten, but about one magnetic run in fifty ended in another state."}, "notes": ["A learned potential took the relaxation's first steps, and DFT finished it. No distortion of lower symmetry was looked for, except any that an order of spins or orbitals brings, so the crystal may be unstable against one.", "The hull is built from a list of measured and predicted phases of these elements, in the same method. Most of those were relaxed by a learned potential and then loosely by DFT, which in a few left the potential's cell as it was.", "In our tests the cohesive energies of 22 transition metals missed by 0.4 eV per atom on average, and a compound carries its elements' errors in proportion.", "The states at the Fermi level are averaged over about 0.1 eV.", "A label such as Ni1 counts that element's sites, in the structure's order.", "The formation energy is relative to fcc Ca, ferromagnetic fcc Ni and α-rhombohedral B.", "Our list of phases has no other structure of this formula, so none was compared."], "values": {"formation_energy_eV_per_atom": -0.36, "energy_above_hull_meV_per_atom": 0, "cohesive_energy_eV_per_atom": 5.36, "band_gap_eV": 0.0, "states_at_fermi_level_per_eV_per_atom": 0.45, "unenhanced_sommerfeld_coefficient_mJ_per_K2_per_mol_of_atoms": 1.07, "density_g_per_cm3": 7.12, "volume_Å3_per_atom": 9.94, "magnetic_order": "none", "dimensions_of_bonding": 3, "is_polar": false, "nearest_neighbours_Å": {"Ni–B": 2.02, "Ca–Ni": 3.06}, "neighbours": {"Ca": "18 Ni (6 at 3.06 and 12 at 3.23 Å) and 6 B at 3.13 Å [6 more B at 3.63 Å]", "Ni1": "4 B (2 at 2.02 and 2 at 2.07 Å), 7 Ni (3 at 2.48, 2 at 2.51 and 2 at 2.53 Å) and 2 Ca at 3.23 Å", "Ni2": "3 B (2 at 2.05 and 1 at 2.06 Å), 9 Ni at 2.44 to 2.57 Å and 1 Ca at 3.06 Å", "B": "7 Ni at 2.02 to 2.07 Å and 1 Ca at 3.13 Å [BNi₇Ca square antiprism]"}, "lowest_mixture_of_other_formulas": [{"formula": "Ni2B", "space_group": "I4/mcm", "share_of_atoms": 0.711, "formation_energy_eV_per_atom": -0.288, "structure_is_from": "the Materials Project"}, {"formula": "CaNi4B", "space_group": "P6/mmm", "share_of_atoms": 0.158, "formation_energy_eV_per_atom": -0.279, "structure_is_from": "the Materials Project"}, {"formula": "CaNi2B2", "space_group": "C2/c", "share_of_atoms": 0.132, "formation_energy_eV_per_atom": -0.413, "structure_is_from": "our own calculations"}], "energy_above_that_mixture_meV_per_atom": -57}, "measured": ["Measured at an unlisted temperature: a = 9.528 Å and c = 7.407 Å (Jung and Weltzer, Zeitschrift für Kristallographie 196, 169, 1991; COD 8103487). The relaxed volume is 2.7% smaller. In the measured cell, the relaxed fractional coordinates put every atom within 0.02 Å of its measured place.", "Measured: volume 10.22 Å³/atom (diffraction)."], "structure": {"cell": {"a": 9.448, "c": 7.328}, "sites": [["Ca", "3a", 0, 0, 0], ["Ni", "18g", 0.3689, 0, 0.5], ["Ni", "18h", 0.0897, 0.9103, 0.367], ["B", "18h", 0.1433, 0.8567, 0.6217]], "relaxed_in": "r²SCAN", "before_relaxation": {"source": "a measured one from the Crystallography Open Database", "space_group": "R-3m", "cell": {"a": 9.528, "c": 7.407}, "sites": [["Ca", "3a", 0, 0, 0], ["Ni", "18g", 0.3694, 0, 0.5], ["Ni", "18h", 0.0894, 0.9106, 0.3657], ["B", "18h", 0.1443, 0.8557, 0.6206]]}}, "notes_on_the_results": {"notes": ["The relaxed crystal is itself among the listed phases, one from the Materials Project, and the Materials Project or the COD lists a sample in its space group.", "No lower state came from starting with parallel or opposed spins."]}, "run_times": {"relaxation_and_ground_state": ["r²SCAN single point, 7 runs (19 atoms): from 12 s (176 k-points, light settings) to 41 s (176 k-points, spin-polarised, light settings) on 4 vCPUs (AMD EPYC), summing to 2.6 min.", "r²SCAN single point, 5 runs: from 13 s (19 atoms, 540 k-points) to 25 s (19 atoms, 176 k-points, spin-polarised, light settings) on 16 vCPUs (AMD EPYC), summing to 97 s.", "r²SCAN relaxation (19 atoms, 208 k-points, 7 steps): 12 s on 16 vCPUs (AMD EPYC).", "r²SCAN single point with band energies (19 atoms, 275 k-points, bands at 164 k-points): 21 s on 16 vCPUs (AMD EPYC).", "Together these used 45 vCPU-minutes."]}}